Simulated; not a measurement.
{"formula": "Sc7Pd2Se2", "space_group": "Imm2", "property": "surface energy and work function", "of": {"face": "(1 0 0)", "termination": "Sc7Pd2Se2, with Sc7Pd2Se2 at 1.84 Å beneath it as cut"}, "method": {"name": "r²SCAN on a slab", "program": "dft", "known_error": "In our r²SCAN tests, work functions were 0.2 eV too low on average and up to 0.7 (37 faces of 16 crystals), and five elements' mean surface energies within 21% of measurement; compounds' are untested."}, "notes": ["The surface stress is rough: in our test on one face of a metal, it went from 0.8 to 1.9 N/m with the mesh and the thickness.", "The slab is bare and stoichiometric. A learned potential (PET-OMat) chose its cut and starting positions, from which r²SCAN relaxed it. A reconstruction may have been missed, and no other thickness was tried."], "structure": {"cell": {"a": 3.669, "b": 14.144, "c": 8.776}, "sites": [["Sc", "2a", 0, 0, 0], ["Sc", "4d", 0, 0.1206, 0.4053], ["Sc", "4d", 0, 0.3198, 0.6203], ["Sc", "4d", 0, 0.3645, 0.2527], ["Pd", "4d", 0, 0.238, 0.9253], ["Se", "2a", 0, 0, 0.6548], ["Se", "2b", 0, 0.5, 0.754]], "relaxed_in": "r²SCAN", "starting_structure": "a calculated one, made by putting other elements into a structure from the Materials Project or the Crystallography Open Database and relaxing it with the learned potential PET-OMat", "slab": {"atoms": 66, "thickness_A": 11.0, "surface_cell": {"a": 8.78, "b": 14.14, "gamma": 90.0}}}, "values": {"surface_energy_J_per_m2": 1.35, "work_function_eV": 3.21, "tensile_surface_stress_averaged_over_directions_N_per_m": 1.3, "outer_atoms_move_out_from_slab_middle_A": {"Sc": {"least": -0.2, "greatest": 0.01}, "Se": {"least": -0.07, "greatest": 0.06}, "Pd": -0.13}}, "ground_state": {"method": "r²SCAN", "program": "dft", "energy_above_hull_meV_per_atom": 10, "magnetic_order": "none"}, "notes_on_the_results": {"notes": ["The cut breaks 27.4 Sc–Sc (3.22 to 3.67 Å), 9.7 Sc–Pd (2.64 to 2.79 Å) and 8.1 Sc–Se (2.79 to 2.89 Å) bonds per nm², for the two new faces together."]}, "run_times": {"this_property": ["The learned potential PET-OMat, first guess at the structure, which DFT may not use (11 atoms): 12 s on 4 vCPUs (AMD EPYC).", "The learned potential PET-OMat, screening and relaxations of candidate slabs, 3 runs (at most 112 atoms): from 32 s (1 face) to 3.9 min (15 faces) on 16 vCPUs, summing to 5.3 min.", "r²SCAN relaxation in a fixed cell, 4 runs (cell with vacuum): from 41 s (22 atoms, 50 k-points, 6 steps) to 3.1 min (66 atoms, 15 k-points, 5 steps) on 16 vCPUs, summing to 6.2 min.", "r²SCAN single point, 8 runs: from 58 s (11 atoms, 945 k-points) to 5.3 min (22 atoms, 600 k-points) on 16 vCPUs, summing to 19 min.", "Together these used 8.3 vCPU-hours.", "These runs were for 4 cuts of its faces together."]}}